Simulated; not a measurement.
{"formula": "Mg3NiPt2In3", "space_group": "P-62m", "property": "electric field gradients and quadrupole couplings", "method": {"name": "r²SCAN", "program": "our DFT code", "known_error": "These runs use's own PAW data, which differ from the ground state's."}, "notes": ["The gradients are for atoms at rest. Vzz is the tensor's principal value of largest size. A coupling is the size of eQVzz/h, for the isotope's tabulated quadrupole moment Q (Stone, IAEA, INDC(NDS)-0833, 2021).", "Spin–orbit coupling is left out, which can move the gradients at and beside Pt and In. In our tests it moved some heavy elements' by next to nothing, and Bi's in Bi₂Se₃ by over half.", "We haven't compared a gradient at Pt with measurement, so the known error doesn't cover it."], "caution": "Some of these results are doubtful; see the notes after them.", "values": {"sites": {"Mg": {"Vzz_1e21_V_per_m2": 0.93, "asymmetry": 0.96, "isotope": "25Mg", "quadrupole_coupling_size_MHz": 4.49, "highest_NQR_line_MHz": 1.19}, "Ni": {"Vzz_1e21_V_per_m2": 3.11, "asymmetry": 0.0, "isotope": "61Ni", "quadrupole_coupling_size_MHz": 12.2, "highest_NQR_line_MHz": 6.09}, "Pt": {"Vzz_1e21_V_per_m2": 5.45, "asymmetry": 0.0, "Vzz_axis": "along c"}, "In": {"Vzz_1e21_V_per_m2": -7.23, "asymmetry": 0.46, "isotope": "115In", "quadrupole_coupling_size_MHz": 135, "highest_NQR_line_MHz": 22.1}}}, "structure": {"cell": {"a": 7.519, "c": 3.298}, "sites": [["Mg", "3f", 0.3949, 0, 0], ["Ni", "1a", 0, 0, 0], ["Pt", "2d", "1/3", "2/3", 0.5], ["In", "3g", 0.7322, 0, 0.5]], "relaxed_in": "r²SCAN", "starting_structure": "a calculated one from the Alexandria database"}, "ground_state": {"method": "r²SCAN", "program": "our DFT code", "energy_above_hull_meV_per_atom": 52, "magnetic_order": "none"}, "notes_on_the_results": {"notes": ["By Löwdin's projections in our DFT code, Pt's d orbitals hold 9.34 electrons, and dxy + dx²−y² − (dxz + dyz)/2 − dz² is −0.09, with z along the axis of Vzz. These counts move charge from anions to cations, so they compare only between sites with like neighbours, and to about 0.03 electron. A positive imbalance makes Vzz more positive, but uneven p orbitals, which aren't counted, often outweigh it.", "The gradient at Pt is what is left of large parts that cancel.", "The gradient at Ni is less sure than the known error says. In our repeats of gradients over 0.3 × 10²¹ V/m² that passed our other checks, our DFT code's and VASP's sizes differed by over a quarter at 17 of 48 sites of Ni, against 4% of the sites of most other elements.", "At Mg, Ni and In, a coarser mesh of k-points may change the gradient by up to a quarter, or by 0.04 × 10²¹ V/m² where it is small.", "Where the asymmetry is near 1, Vzz's sign and axis say little."]}, "run_times": {"this_property": ["Our DFT code, r²SCAN single point with electric field gradients (9 atoms, 3,025 k-points): 2.2 min on 4 vCPUs (Intel Xeon).", "Our DFT code, r²SCAN single point with electric field gradients on a coarser k-mesh as a check (9 atoms, 1,539 k-points): 48 s on 4 vCPUs (Intel Xeon).", "Our DFT code, r²SCAN single point (9 atoms, 735 k-points): 23 s on 4 vCPUs (AMD EPYC).", "Together these used 14 vCPU-minutes."]}}